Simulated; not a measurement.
{"formula": "LiVO2(TeO3)", "space_group": "P2_12_12_1", "property": "point defect", "of": {"defect": "N on O's site", "site": ["O", "4a", 0.1843, 0.6758, 0.0811]}, "method": {"name": "HSE06 supercell at one k-point, with the atoms held where r²SCAN left them after a search in PBEsol, and corrected for its size", "program": "VASP 6.6.1, with our DFT code for the band gap and the permittivities, and pydefect 0.10.1 for the correction"}, "notes": ["VASP then ran HSE06 on four of the defect's structures and on the perfect cell, with the atoms held. Those are the states that were stable in r²SCAN or might become so, and the hybrid hasn't tested any other charge. The valence-band top is the perfect cell's highest level, moved by r²SCAN's step from its k-point to the true top, and the gap of 4.0 eV is HSE06's by our DFT code. These values leave out spin–orbit coupling, which hardly changes the ground state's gap.", "Each charge's spin was chosen at a k-point that splits degenerate levels, and in PBEsol unless another came close there, so a higher one may be the true one. Only the nearest neighbours are listed, so longer bonds may be left out.", "In such a compound of V, HSE06's gap may be too wide as well as too narrow, and the levels' depths err with it.", "The remaining notes are on the crystal's structure and ground state.", "In a chromate or an alkali metal's vanadate, the gap in r²SCAN can be too wide, as four were by 15 to 23% in our tests."], "caution": "Some of these results are doubtful; see the notes after them.", "values": {"host_band_gap_eV": 4.02, "stable_charges": null, "transition_levels": [{"charges": "+3/+2", "above_valence_band_eV": null, "below_conduction_band_eV": null}, {"charges": "+2/-1", "above_valence_band_eV": null, "below_conduction_band_eV": null}]}, "structure": {"cell": {"a": 5.132, "b": 8.331, "c": 9.577}, "sites": [["Li", "4a", 0.037, 0.1195, 0.0262], ["V", "4a", 0.0419, 0.4767, 0.1482], ["Te", "4a", 0.037, 0.1845, 0.6466], ["O", "4a", 0.1589, 0.508, 0.3094], ["O", "4a", 0.1647, 0.0238, 0.5312], ["O", "4a", 0.1843, 0.6758, 0.0811], ["O", "4a", 0.2156, 0.1006, 0.8077], ["O", "4a", 0.2124, 0.3244, 0.0897]], "relaxed_in": "r²SCAN", "starting_structure": "a calculated one from the Materials Project"}, "ground_state": {"method": "r²SCAN", "program": "our DFT code", "energy_above_hull_meV_per_atom": 0, "magnetic_order": "none"}, "notes_on_the_results": {"notes": ["Charges from +3 to −1 were calculated, in a supercell of 64 atoms whose images lie 9.8 Å apart. There, at one mean-value k-point, away from Γ, VASP relaxed 19 defect structures with PBEsol, and then, with r²SCAN, the best at each charge that the defect held. A relaxation stops, often at its first step in the second functional, once it is predicted to gain under 4 meV more in the first or 8 meV in the second, and that gain is counted. One that runs out of steps may have up to 50 meV left. The size correction (after Kumagai and Oba) uses a static permittivity of 11 to 21 by axis. Of three sites it is on the one that is lowest at a charge of −1, by 0.29 and 0.55 eV in PBEsol. Its other charges were started only there, and on another site its levels may differ. Of the five sites that O has, only three were calculated.", "The study in r²SCAN has these doubts. The closed shell at a charge of +1 came out unstable beside a stable open one, from whose structure it wasn't started. So a lower form or spin of it may have been missed, and its energy and levels aren't settled. A charge of 0 may be stable too, since there is only a bound on its energy. The hybrid ran only on its structures, so a level beside a charge of +1 isn't settled here either.", "As the Fermi level rises through the gap, the defect's charge seems to go from +3 to +2, then −1. (+3/+2) isn't settled, and came out 1.53 eV above the valence-band top and 2.49 eV below the conduction-band bottom. (+2/−1) isn't settled: at a charge of 0, the search for a trapped hole found only one that has at most a quarter of its orbital on any one atom, and whose depth this method can't give. Such a carrier can still be a small polaron that one atom shares with its neighbours. By r²SCAN or r²SCAN+rVV10, with the self-interaction taken out, most that we examined had over two thirds of their orbital on seven atoms. Whatever that state's energy, the charges +1 and −1 cross 1.46 eV above the valence-band top and 2.56 eV below the conduction-band bottom, so the acceptor level is at least that deep. The charge of +2 may not be stable at all, since the state at a charge of 0 may lie lower.", "Counting from the valence-band top, the study from r²SCAN's energies, in the same gap, has (+3/+2) at 1.39 eV; (+2/−1) unsettled at 1.63 eV. Not all of that study's levels are settled.", "At a charge of −1, it has 1 V at 1.92 Å and 2 Te at 1.96 to 2.12 Å, where O had 1 V at 1.92 Å and 1 Te at 1.95 Å. At a charge of +2, with one unpaired electron and 90% of the atoms' spin on one N and one O, it has 1 O at 1.32 Å and 1 V at 1.90 Å, where O had 1 V at 1.92 Å and 1 Te at 1.95 Å (of which 1 Te is now 2.36 Å away), and lies 0.3 Å off the site, and one O atom has moved 1.1 Å towards the defect's site. At a charge of +3, with two unpaired electrons and 79% of the atoms' spin on one N and one O, it has 1 O at 1.22 Å and 1 V at 1.94 Å, where O had 1 V at 1.92 Å and 1 Te at 1.95 Å (of which 1 Te is now 2.91 Å away), and lies 0.7 Å off the site, and one Te atom has moved 1.2 Å away from the defect's site.", "These further numbers aren't settled. By HSE06's own states, at +3, +2, +1 and −1, (+2/−1) lies 1.78 eV above the valence-band top.", "The remaining notes are on the crystal's structure and ground state.", "Learned potentials relaxed some other structures of this formula and put them higher, and DFT didn't calculate them, so one may still be lower."], "on_the_method": {"known_error": "Only two deep acceptors' levels were checked, which were 0.06 and 0.13 eV deeper than measured."}}, "run_times": {"this_property": ["Our DFT code, r²SCAN single point (32 atoms, 24 k-points): 14 s on 4 vCPUs (Intel Xeon).", "Our DFT code, HSE06 single point (32 atoms, 45 k-points): 3.2 min on 16 vCPUs (Intel Xeon).", "Our DFT code, r²SCAN single point with band energies (32 atoms, 54 k-points, bands at 4 k-points): 7 s on 16 vCPUs (AMD EPYC).", "Our DFT code, r²SCAN DFPT Γ-point phonons, permittivity and Born charges with their ground state (32 atoms, 24 k-points, further k-points of its own for the field's response): 2.3 min on 16 vCPUs (Intel Xeon).", "pydefect, finite-size charge corrections, 32 runs: 2 to 4 s each on 4 vCPUs, summing to 90 s.", "Its runs, timed or not, include those on the perfect crystal, and the semilocal search for the defect's structures."]}}